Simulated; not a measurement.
{"formula": "Ti3In", "space_group": "Pm-3n", "property": "electric field gradients and quadrupole couplings", "method": {"name": "r²SCAN", "program": "dft", "known_error": "In our tests on 74 crystals, none a known magnet or with a U, 83 quadrupole couplings lay typically 10% from the measured ones, but small ones can be far off, and in four salts with nearly degenerate d orbitals Fe's Mössbauer splittings were mostly 1.6 to 3 times too large."}, "notes": ["The gradients are for atoms at rest. Vzz is the tensor's principal value of largest size. A coupling is the size of eQVzz/h, for the isotope's tabulated quadrupole moment Q (Stone, IAEA, INDC(NDS)-0833, 2021).", "Spin–orbit coupling is left out, which can move the gradients at and beside In. In our tests it moved some heavy elements' by next to nothing, and Bi's in Bi₂Se₃ by over half.", "The remaining notes are on the crystal's structure and ground state.", "r²SCAN can give a metal moments that are too large, or that the real one lacks, and can choose the wrong order."], "caution": "Some of these results are doubtful; see the notes after them.", "values": {"sites": {"Ti": {"Vzz_1e21_V_per_m2": 1.92, "asymmetry": 0.33, "Vzz_axis": "along ⟨100⟩ (towards a neighbouring Ti)", "isotope": "49Ti", "quadrupole_coupling_size_MHz": 11.5, "highest_NQR_line_MHz": 2.43}, "In": {"Vzz_1e21_V_per_m2": 0.25, "asymmetry": 0.71, "isotope": "115In", "quadrupole_coupling_size_MHz": 4.64, "highest_NQR_line_MHz": 0.741}}}, "structure": {"cell": {"a": 5.248}, "sites": [["Ti", "6c", 0.25, 0, 0.5], ["In", "2a", 0, 0, 0]], "relaxed_in": "r²SCAN", "starting_structure": "a calculated one from the Alexandria database"}, "ground_state": {"method": "r²SCAN", "program": "dft", "energy_above_hull_meV_per_atom": 18, "magnetic_order": "antiferromagnetic", "kind_of_order_is_decided_in_this_method": false}, "notes_on_the_results": {"notes": ["At In, a coarser mesh of k-points may change the gradient by up to a quarter, or by 0.04 × 10²¹ V/m² where it is small.", "The gradients are those of the magnetic state, whose order, uneven filling of the orbitals or slight distortion can give a site a gradient or an asymmetry that the structure's symmetry forbids. Where it makes a site's atoms differ, the largest is given. Vzz runs from +1.50 to +1.92 at Ti. An NQR line leaves out the hyperfine field of that order, which would split it.", "The remaining notes are on the crystal's structure and ground state.", "The crystal lies 18 meV per atom above another structure of this formula, one from the Materials Project in space group I4/mmm.", "The magnetic order is undecided, since the lowest states are too close to rank with confidence.", "In its magnetic order, a distortion shifts atoms by up to 0.01 Å, which is averaged out in the structure that is given."]}, "run_times": {"this_property": ["r²SCAN single point with electric field gradients, 2 runs (16 atoms, spin-polarised): 35 s (300 k-points) and 75 s (648 k-points) on 16 vCPUs (Intel Xeon)."]}}